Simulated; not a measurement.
{"formula": "La3Ni2Rh2Ge4", "space_group": "Immm", "property": "Bader charges", "method": {"name": "r²SCAN, with Bader's analysis of the density", "program": "our DFT code", "known_error": "In our tests on over 100 crystals, our DFT code's and VASP's mean charges of an element differed by 0.01 e in the median, and by about 0.3 e at most, in perchlorates, where our DFT code's match a calculation with all the electrons."}, "notes": ["Sites are numbered by element in the order of the structure's list, and are given only where an element's atoms differ by 0.05 e or more.", "A Bader charge is not an oxidation state: in a salt it's usually smaller, and in an alloy it also counts how the atoms share the space.", "Our own script averages the atoms' charges, and gives any maximum of the density on a bond between two like atoms of a non-metal or metalloid to those atoms.", "Electrons between the atoms, as in an electride, count as an atom's unless the density has a maximum there."], "structure": {"cell": {"a": 4.191, "b": 4.229, "c": 24.752}, "sites": [["La", "2a", 0, 0, 0], ["La", "4j", 0.5, 0, 0.351], ["Ni", "4i", 0, 0, 0.2493], ["Rh", "4j", 0.5, 0, 0.1025], ["Ge", "4i", 0, 0, 0.4493], ["Ge", "4j", 0.5, 0, 0.204]], "relaxed_in": "r²SCAN", "starting_structure": "a calculated one, made by putting other elements into a structure from the Materials Project or the Crystallography Open Database and relaxing it with the learned potential PET-OMat"}, "values": {"mean_charges_e": {"La": 1.56, "Ni": -0.32, "Rh": -1.02, "Ge": -0.5}, "charges_of_unlike_sites_e": {"Ge1": -0.64, "Ge2": -0.36}, "mean_basin_volumes_Å3": {"La": 21.4, "Ni": 14.5, "Rh": 23.3, "Ge": 19.9}}, "ground_state": {"method": "r²SCAN", "program": "our DFT code", "energy_above_hull_meV_per_atom": 28, "magnetic_order": "none"}, "run_times": {"this_property": ["Our DFT code, r²SCAN single point with Bader charges (11 atoms, 400 k-points): 55 s on 4 vCPUs (AMD EPYC)."]}}